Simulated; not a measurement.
{"subject": "Segregation of Ru in place of Al to the coincidence interface of Al3Sc(111) with Ti-terminated TiN(111)", "series": ["Guests in place of Al at the coincidence interface of Al3Sc(111) with Ti-terminated TiN(111), in which the guest changes", "Ru in place of Al at the interfaces of Al3Sc (L12), in which the other material or the faces that meet changes"], "method": "Plane-wave PAW r²SCAN, at a cutoff of 510 eV, with no spin–orbit coupling, zero-point energy or entropy. The periodic cell has 156 sites and one guest for every 0.87 nm² of the interface, 10.0 Å from its images. Its size is fixed, and its second interface, whose atoms are held, is 14.3 Å away across the Al3Sc. The learned potential PET-MAD proposed forms at the interface from 24 starts. r²SCAN relaxed 2 of those forms, mostly the likeliest to be lowest. The perfect crystal, in a cell of 108 sites, was searched likewise. Throughout, the perfect crystal included, the guest replaces one Al atom. It may prefer another sort of site, which isn't compared here. A guest beside a vacancy wasn't tried, and a large one may lie lower there. Nor was it tried on the sites of the TiN or inside that, where it may lie lower. Relaxations ran to 0.015 eV/Å, looser than the program's default, on 4 k-points with a Gaussian smearing of 0.25 eV. Each energy is a single point on 28 k-points, at a smearing of 0.15 eV, with a search for lower electronic states, extrapolated to no smearing. In those the program solves a few k-points and interpolates to the rest, which isn't its default, and the search's trials take a coarser mesh. The other cells' meshes are about as dense. The other methods are such single points on r²SCAN's lowest structures, scaled to their own volume of Al3Sc: PBEsol (480 eV, lengths × 0.9961) and RPBE (480 eV, lengths × 1.0128). Neighbours are an element's atoms up to 1.25 times as far as its nearest. A Bader charge is left out where the program warned that the basins are ill-defined. A segregation energy is a form's energy less that of the guest's lowest form in the perfect crystal, so a negative one means that the interface binds it. Whether the guest would dissolve or precipitate isn't tested.", "known_errors": "In our tests on 6 cases at interfaces, twice the area moved the lowest segregation energy by 0.04 eV on average (8% of the mean size, and at most 0.11 eV), and the change in the work of separation by 0.07 eV on average (8% of the mean size, and at most 0.18 eV). Harder searches on other potentials found a form over 0.05 eV lower, in the bulk or at the interface, in none of 20 random cases, and on the faces in 4 of 20. None of those tests had a compound wire or SiO2. ", "lab_check": "Too few measurements could be compared to pass or fail our segregation energies at interfaces. Against the only one, a loosely measured enthalpy at Al's interface with Al₂O₃, r²SCAN bound the guest too weakly, by 57% of the measured size.", "clean_interface": {"method": "r²SCAN", "surface_cells_of_wire_and_partner": [1, 4], "angle_between_their_shortest_lattice_vectors_deg": 0.0, "wire_strain_percent": 0, "partner_principal_strains_percent": [-3.4, -3.4], "wire_thickness_A": 14.3, "partner_thickness_A": 9.7, "wire_atoms_in_a_full_layer": 12, "wire_atoms_added_at_the_interface": 0, "wires_outer_layers": [{"atoms": 12, "spacing_from_the_partners_first_layer_A": 2.33}], "pairs_across_the_interface": {"Al-N": {"shortest_A": 3.82}, "Al-Ti": {"shortest_A": 2.82, "within_3.37_A": {"pairs_per_nm2": 31.1, "mean_A": 2.82}}, "Sc-N": {"shortest_A": 4.02}, "Sc-Ti": {"shortest_A": 3.0, "within_3.96_A": {"pairs_per_nm2": 10.4, "mean_A": 3.0}}}, "work_of_separation_J_m2": 3.97, "work_of_parting_one_layer_within_the_wire_J_m2": 2.72, "found_by": "learned potentials' searches over translations and the number of the wire's formula units, with the lowest forms relaxed in r²SCAN. The orientation and termination were chosen, and the interface was kept sharp."}, "in_the_perfect_crystal": [{"form": "in place of Al", "r²SCAN": {"site_without_the_guest": {"neighbours": "4 Sc at a mean 2.89 Å and 8 Al at a mean 2.89 Å", "Voronoi_volume_A3": 17.1}, "guest_to_neighbours_A": {"Al": [2.76, 2.76, 2.76, 2.76, 2.76, 2.76, 2.76, 2.76], "Sc": [2.93, 2.93, 2.93, 2.93]}, "guest_Voronoi_volume_A3": 15.7, "largest_move_of_the_host_A": 0.13, "guest_Bader_charge_e": -2.48}}], "at_the_interface": [{"form": "in place of Al, 3.6 Å from the plane", "such_places_per_nm2": 10.37, "r²SCAN": {"site_without_the_guest": {"neighbours": "4 Sc at a mean 2.87 Å and 8 Al at a mean 2.91 Å", "Voronoi_volume_A3": 17.2}, "guest_to_neighbours_A": {"Al": [2.74, 2.74, 2.8, 2.8, 2.8, 2.8, 2.84, 2.84], "Sc": [2.75, 2.93, 2.94, 2.97]}, "guest_Voronoi_volume_A3": 16.0, "largest_move_of_the_host_A": 0.16, "segregation_energy_eV": 0.27}}, {"form": "in place of Al, 1.1 Å from the plane", "such_places_per_nm2": 10.37, "r²SCAN": {"site_without_the_guest": {"neighbours": "6 Al at a mean 2.91 Å, 3 Ti at a mean 2.82 Å, 3 Sc at a mean 2.93 Å and 3 N at a mean 3.84 Å", "Voronoi_volume_A3": 17.1}, "guest_to_neighbours_A": {"Al": [2.75, 2.76, 2.79, 2.79, 2.8, 2.81], "Ti": [2.85, 2.92, 2.93], "Sc": [2.86, 2.87, 2.89]}, "guest_Voronoi_volume_A3": 16.1, "largest_move_of_the_host_A": 0.13, "guest_Bader_charge_e": -2.45, "segregation_energy_eV": 0.72}}], "lowest_form": {"segregation_energy_eV": {"r²SCAN": 0.27, "PBEsol": 0.29, "RPBE": 0.3}, "agreement": "The methods agree on the sign. In r²SCAN, PBEsol and RPBE the guest prefers the bulk. They span 0.03 eV, or 10% of the largest."}, "cohesion": {"method": "The cell is parted between its two materials by 13 Å of vacuum, with a dipole correction, and relaxed. The change in the work of separation is the guest's energy on the faces less that in its lowest form at the interface (Rice and Wang's measure), so a positive one strengthens it and a negative one embrittles it. This is ideal brittle parting, with no plasticity, and it matters only as far as the guest gathers there. r²SCAN relaxed 2 of the potential's forms on the faces. The two materials stay joined at the cell's second interface.", "lab_check": "This sort missed its lab check, of the sign of a guest's effect on adhesion. With the guest in the lowest form that counted on either face, r²SCAN (in some cases r²SCAN+rVV10) had the right sign in 12 of 13 cases where it lowers a measured adhesion, and in 6 of 11 where it raises one (3 of 11 before we found values on oxides' faces unsound, and stopped counting them). With the guest kept on the wire's face those were 9 of 13 and 9 of 11. Most of the measurements are loose, and a bare face can be far more reactive than a real one.", "doubts": ["Some of these results are doubtful; see the notes after them."], "with_the_guest_on_the_face_of_the_wire": {"form": "in place of Al, 2.5 Å beneath the outermost plane of the face of Al3Sc", "r²SCAN": {"site_without_the_guest": {"neighbours": "8 Al at a mean 2.92 Å and 4 Sc at a mean 2.88 Å", "Voronoi_volume_A3": 17.3}, "guest_to_neighbours_A": {"Al": [2.78, 2.78, 2.78, 2.78, 2.79, 2.79, 2.85, 2.85], "Sc": [2.81, 2.91, 2.91, 2.95]}, "guest_Voronoi_volume_A3": 16.0, "largest_move_of_the_host_A": 0.17, "guest_Bader_charge_e": -2.27, "change_in_work_function_eV": -0.06, "segregation_energy_eV": 0.42}, "change_in_work_of_separation_eV_per_guest": {"r²SCAN": 0.15, "PBEsol": 0.13, "RPBE": 0.18}, "at_this_coverage": {"r²SCAN": {"J_m2": 0.03, "percent_of_the_clean_work": 0.7}}, "agreement": "The methods agree on the sign. In r²SCAN, PBEsol and RPBE it raises the work of this parting, which may not be the easiest. They span 0.05 eV, or 28% of the largest."}, "with_the_guest_on_the_face_of_the_other_material": "No form there counted, so there's no value, though that parting may be the easier one.", "notes_on_the_results": {"doubts": ["In r²SCAN, PBEsol and RPBE, on the faces, the cell without the guest is magnetic, and the guest can change its moments.", "The clean Al3Sc parts more easily within itself, so this isn't where the joint would break, and its own atoms may also gain by staying on the other face."]}}, "structure": {"about": "The lowest form at the interface, relaxed in r²SCAN, in Å, from the guest outwards. The interface is normal to z.", "cell": [[8.669, 5.005, 0.0], [-8.669, 5.005, 0.0], [0.0, 0.0, 23.978]], "atoms": "Ru 0.00 0.00 0.00; Al 1.38 -2.37 -0.03; Al 2.74 0.00 -0.03; Sc -1.42 0.82 2.21; Al -0.01 1.60 -2.30; Al -2.80 0.00 -0.08; Al -1.39 -0.79 -2.30; Al -1.40 2.43 -0.08; Al 0.05 -1.61 2.33; Al 1.43 0.77 2.33; Sc -1.46 -2.54 -0.03; Sc 1.47 2.54 -0.03; Sc 1.47 -0.85 -2.45; Al 2.87 -1.66 2.39; Al 0.00 -3.34 -2.43; Al 2.89 1.67 -2.42; Al -2.90 1.68 -2.43; Al -2.94 -1.65 2.41; Al -0.04 3.38 2.41; Ti 0.01 0.00 4.71; Sc 4.35 0.82 2.20; Al -4.33 -2.47 -0.06; Al -0.02 4.99 -0.06; Sc 4.32 -2.49 -0.05; Al -4.32 0.79 2.39; Al -2.84 3.35 2.39; Al -2.87 -3.32 -2.43; Al 1.44 4.15 -2.43; Sc -4.33 -0.82 -2.41; Sc -1.45 4.16 -2.41; Al 2.89 -3.33 -2.42; Al 4.33 -0.84 -2.42; Al -0.01 -1.67 -4.77; Al 1.45 0.84 -4.77; Sc -1.44 0.83 -4.79; Ti 1.45 2.50 4.62; Ti -1.44 -2.50 4.62; Ti 2.88 0.00 4.68; Ti 1.45 -2.49 4.68; Ti -2.89 0.00 4.70; Ti -1.44 2.51 4.70; Al -5.74 0.00 -0.06; Al 5.80 -0.03 -0.06; Al -2.88 -1.67 -4.78; Al 0.00 3.33 -4.78; Al 2.90 -1.68 -4.79; N -1.44 -0.84 5.86; N 1.45 -0.84 5.86; N 0.01 1.67 5.86; Al -5.73 -1.65 2.40; Al -2.89 3.33 -4.79; Al -4.33 0.84 -4.79; Al -1.44 -4.17 -4.79; Sc 4.34 0.84 -4.81; N 0.00 -3.33 5.86; N 2.88 1.67 5.86; N -2.89 1.67 5.86; Ti -4.33 2.50 4.63; Ti -4.33 -2.50 4.70; Ti 0.00 5.00 4.70; Al -0.01 0.01 -7.16; Ti 1.45 0.83 7.09; Ti 0.01 -1.67 7.09; Ti -1.44 0.83 7.09; N -2.88 -3.33 5.86; N 1.45 4.16 5.86; N 4.34 -0.84 5.85; N 2.90 -3.33 5.86; N -4.33 -0.84 5.86; N -1.44 4.17 5.86; Ti -5.77 0.00 4.69; Ti 5.79 0.00 4.69; Sc -7.21 0.83 2.20; Al 7.24 0.78 2.41; Al -5.78 -1.67 -4.79; Al -1.44 2.48 -7.16; Al -2.87 0.01 -7.16; Sc -1.44 -2.50 -7.17; Sc 1.45 2.50 -7.18; Al 2.92 0.01 -7.17; Al 1.45 -2.53 -7.17; Ti 2.89 -1.67 7.09; Ti -2.89 -1.67 7.09; Ti 0.00 3.34 7.09; Ti 4.34 0.83 7.09; Ti -4.33 0.83 7.09; Ti -2.88 3.34 7.09; Ti -1.44 -4.17 7.09; N 0.00 0.00 8.37; Sc -7.22 0.83 -4.81; Al 4.34 2.48 -7.16; Sc -4.33 2.50 -7.18; N -1.44 -2.50 8.37; N -2.89 0.00 8.37; N -1.44 2.50 8.37; N 1.45 -2.50 8.37; N 1.45 2.50 8.37; N 2.89 0.00 8.37; Al 5.77 0.01 -7.16; Al -5.79 0.01 -7.17; Ti -5.77 -1.67 7.09; Sc 1.45 -0.84 -9.45; N -4.33 -2.50 8.37; N -4.33 2.50 8.37; Al -1.44 -0.78 -9.64; Al -0.04 1.64 -9.64; Ti -1.44 -0.83 9.65; Ti 0.00 1.67 9.65; Ti 1.45 -0.84 9.65; Ti -7.22 0.83 7.09; N -5.78 0.00 8.37; N 5.78 0.00 8.37; Al -2.84 1.64 -9.64; Ti -2.88 1.67 9.65; Ti 0.01 -3.34 9.65; Ti 2.90 1.67 9.65; Al 0.05 -3.37 -9.64; Al 2.94 1.64 -9.64; Sc -4.33 -0.84 -9.45; Sc -1.44 4.17 -9.45; Al 4.34 -0.78 -9.64; Ti -4.33 -0.84 9.65; Ti 4.34 -0.83 9.65; Ti -1.44 4.17 9.65; N -1.44 0.83 10.88; N 0.00 -1.67 10.88; N 1.45 0.84 10.88; Al -8.65 0.01 -7.16; Al 5.74 1.64 -9.64; Ti -5.78 1.67 9.65; Ti 5.78 1.67 9.65; N -2.88 -1.67 10.88; Al -5.82 1.64 -9.64; N 0.01 3.33 10.88; N 2.90 -1.67 10.88; N 4.34 0.83 10.88; N -1.44 -4.16 10.88; N 2.89 3.33 10.88; N -4.33 0.84 10.88; N -2.89 3.33 10.88; Ti 0.00 0.00 -11.93; N -8.66 0.00 8.37; Al -7.22 -0.78 -9.64; Ti -7.22 -0.83 9.65; Ti -1.44 -2.50 -11.87; Ti 1.45 2.50 -11.87; Ti -2.88 0.00 -11.93; Ti -1.44 2.49 -11.93; Ti 1.45 -2.51 -11.93; Ti 2.90 0.00 -11.93; Ti -4.33 2.50 -11.87; Ti 4.34 2.49 -11.93; N -7.22 0.83 10.88; Ti 5.78 0.00 -11.93; Ti -5.78 0.00 -11.93; Ti -8.66 0.00 -11.93"}, "run_times": ["relaxations with the learned potential PET-MAD, which propose the guest's sites, 3 runs (108 to 156 atoms): 63 to 115 s each on 16 vCPUs (AMD EPYC, Intel Xeon).", "r²SCAN relaxation, 6 runs (108 to 156 atoms): 79 to 388 s each on 8 vCPUs (AMD EPYC, Intel Xeon).", "r²SCAN single point, with a search for lower electronic states, in the DFT code, 2 runs (108 atoms): 355 to 656 s each on 8 vCPUs (AMD EPYC, Intel Xeon).", "PBEsol stresses of the perfect crystal, for its lattice, in the DFT code (4 atoms): 5 s on 16 vCPUs (AMD EPYC).", "PBEsol single point, with a search for lower electronic states, in the DFT code, 2 runs (108 atoms): 121 to 137 s each on 8 vCPUs (AMD EPYC).", "RPBE stresses of the perfect crystal, for its lattice, in the DFT code (4 atoms): 5 s on 16 vCPUs (AMD EPYC).", "RPBE single point, with a search for lower electronic states, in the DFT code, 2 runs (108 atoms): 135 to 166 s each on 8 vCPUs (AMD EPYC).", "r²SCAN single point, with a search for lower electronic states, in the DFT code, 2 runs (156 atoms): 36 to 145 s each on one H200.", "r²SCAN single point, with a search for lower electronic states, in the DFT code, 2 runs (156 atoms): 586 to 737 s each on 16 vCPUs (Intel Xeon).", "PBEsol single point, with a search for lower electronic states, in the DFT code (156 atoms): 513 s on 16 vCPUs (Intel Xeon).", "PBEsol single point, with a search for lower electronic states, in the DFT code, 2 runs (156 atoms): 19 to 53 s each on one H200.", "RPBE single point, with a search for lower electronic states, in the DFT code (156 atoms): 252 s on 16 vCPUs (AMD EPYC).", "RPBE single point, with a search for lower electronic states, in the DFT code, 2 runs (156 atoms): 28 to 59 s each on one H200.", "r²SCAN relaxation (156 atoms): 30 s on one H200.", "r²SCAN relaxation, 2 runs (156 atoms): 412 to 630 s each on 16 vCPUs (AMD EPYC, Intel Xeon).", "r²SCAN relaxation (156 atoms): 32 s on one H100.", "r²SCAN single point, with a search for lower electronic states, in the DFT code (156 atoms): 173 s on one H100.", "PBEsol single point, with a search for lower electronic states, in the DFT code (156 atoms): 53 s on one H100.", "RPBE single point, with a search for lower electronic states, in the DFT code (156 atoms): 70 s on one H100."]}